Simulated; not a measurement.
{"property": "formation energy and charge levels of a defect in a 2D semiconductor or insulator", "host": "monolayer ZrSe₂ (1T)", "formula": "ZrSe2", "defect": "P on a site of Se", "symbol": "P_Se", "series": ["Atoms on a site of Se, in monolayer ZrSe₂, with what is put in changing", "Monolayers with P on the site of an anion, with the host changing"], "method": "Plane-wave PAW DFT in our DFT code, on a free-standing monolayer that repeats only in its plane, with no symmetry and no vibrations. r²SCAN+rVV10 made 62 rough relaxations in a cell of 36 sites at one k-point, from different sites, remade bonds, random moves and net spins, and from the lowest neutral shapes among 120 relaxations in the learned potential PET-MAD and in another. r²SCAN+rVV10 relaxed the lowest few at each charge in the main cell of 108 sites at Γ, and HSE06, which has no dispersion here, relaxed the lowest few of those, and each charge's shape at the next. r²SCAN+rVV10 also tried HSE06's lowest. rev-vdW-DF2 relaxed only r²SCAN+rVV10's lowest, or failing that HSE06's. Each of these three functionals has its own lattice, which is held. Forces were brought under 0.025 eV/Å. The charges from −2 to +2 were tried. The screened hybrid is a single point on HSE06's structure. It is r²SCAN with a share of exact exchange that follows the sheet's calculated screening, from 7% at short range to 100% at long range. Spin–orbit coupling is only in the values that name it, which are single points with any moment along the normal. Each listed charge's lowest state in the main cell was tested by our DFT code's search for lower electronic states. A charged cell is corrected to a lone defect by our own form of the dielectric-slab correction (after Komsa and others, Phys. Rev. X 4, 031044), with r²SCAN+rVV10's static polarisabilities and the far atoms' potentials.", "lab_check_and_known_error": "This kind missed its lab check for levels, sites and ionisation energies, and passed it for the type of doping. The levels were measured by tunnelling in Mo and W dichalcogenides on substrates, while these sheets are free, and are themselves uncertain by 0.1 to 0.35 eV. With spin–orbit shifts added, HSE06's one-electron levels missed 21 measured depths by 0.30 eV on average (14% of the gap, against a mark of 10%), mostly by being shallower, and ordered 87% of clearly different pairs rightly. Its charge transition levels missed 12 by 0.29 eV (15%), the screened hybrid's by 0.27 (14%), and both ordered only 55% rightly. HSE06 had the measured type of doping in 24 of 26 cases, and the site, shape or spin in 10 of 14, some of them measured on thicker crystals, and two hosts' ionisation energies missed by 3% on average. Before doubtful measurements were set aside those were 25 of 29, 10 of 15 and, for three hosts, 6%. No formation energy was checked against a measurement. In r²SCAN+rVV10, and mostly in Mo and W dichalcogenides, a cell about twice as large moved formation energies and levels by 0.02 eV on average (under 1% of the mean energy or gap), though a shallow carrier's can move by 0.2. In that functional VASP repeated 49 formation energies to 0.02 eV on average (0.7% of their mean size), and 99 levels to under 0.01 eV (0.3% of the gap). In 59 cases from across this kind, a search with three times the starts found an HSE06 state that was over 0.1 eV lower (4% of a typical gap) at 10 of 195 charges, by up to 0.85 eV, though at none in a Mo or W dichalcogenide.", "definitions": "A defect counts as named while its guests stay near their sites and no other atom leaves its own by most of a bond. Other defects of the same atoms, such as swaps, weren't searched in full. Charge transition levels are thermodynamic, between the lowest shapes and spins found at each charge, and include the weakly screened energy of charging a sheet in vacuum. Of the band gaps, only the screened hybrid's and G₀W₀'s have that energy too, so a level just beyond another method's edge (a negative depth) can be inside a free sheet's gap. The screened hybrid's depths can be a few tenths of an eV too large, as its gap is mostly wider than G₀W₀'s and lacks spin–orbit coupling. A substrate or a dielectric would narrow the gap, and make donors and acceptors shallower. A carrier spreads over the cell if its mean weight on the outer half of the atoms is over 60% of that on all. A charge that is only such a carrier isn't counted, and a method that doesn't hold a charge has no value for its levels. A defect that is positive at mid-gap acts as a donor, and one that is negative as an acceptor, while a neutral one may still be a deep trap. There two charges are given where a level lies within 0.1 eV, and a neutral defect's spread carrier counts as given up. The screening length is 2π times the in-plane polarisability. One-electron levels are Kohn–Sham eigenvalues above that method's valence band, aligned by the far atoms with no charge correction. They're among the ten bands on either side of the last filled one, less those that spread over the cell. Without spin or spin–orbit coupling each holds two electrons. HSE06's solid reservoirs have r²SCAN+rVV10's cells, which are scaled to its own minimum unless they hold layers, chains or molecules. In a limit that is rich in one of the host's elements, the monolayer sets the other's, and no further compound is considered. A method in which the monolayer is unstable against its elements has no such limits. Heights count from the bent sheet, and nearest atoms are in Å from the defect's middle, with z along the normal. Moments are Hirshfeld's. A small v is a vacancy.", "notes": ["At the charge -2, r²SCAN+rVV10 didn't hold a further electron at the defect.", "In the screened hybrid the charge +2 is stable over less than 0.15 eV, which is within the method's error."], "host_values": {"lattice_constants_Å": {"HSE06": [3.792], "r²SCAN+rVV10": [3.793], "rev-vdW-DF2": [3.777]}, "bonds_in_HSE06_Å": {"Zr–Se": [2.69]}, "band_gap_eV": {"HSE06": 1.21, "screened hybrid": 1.82, "r²SCAN+rVV10": 0.84, "rev-vdW-DF2": 0.46, "r²SCAN+rVV10 with spin–orbit coupling": 0.69, "G₀W₀ from r²SCAN, on HSE06's structure": 1.74}, "valence_band_from_the_vacuum_eV": {"HSE06": -6.18, "screened hybrid": -6.5, "r²SCAN+rVV10": -5.99, "rev-vdW-DF2": -5.76, "r²SCAN+rVV10 with spin–orbit coupling": -5.83}, "static_screening_length_in_r²SCAN+rVV10_Å": 169.1, "carriers_trapped_by_the_perfect_sheet": {"about": "In the same cells and methods, the sheet with no defect was searched for a pair of holes or of electrons that traps itself, from joined atoms and broken bonds, and in HSE06 for a single carrier, from a few distortions. A positive depth means that they are lower trapped than in the band, and a negative one that the state is metastable. No barrier to trapping was calculated, and none of this was checked against a measurement.", "states": [{"carriers": "two holes", "structure_in_HSE06": "Of the host's atoms, these have drawn together: Se–Se from 3.79 to 2.39 Å. Of the host's atoms, these have drawn apart: Se–Zr from 2.69 to 3.69 Å (×2). The sheet bends by 0.3 Å across the cell.", "transition": "(+2/0)", "above_the_valence_band_eV": {"HSE06": -0.48, "screened hybrid": -0.25, "r²SCAN+rVV10": -0.73}}]}, "formation_energy_eV_per_formula_unit": {"HSE06": -4.71, "r²SCAN+rVV10": -4.49, "rev-vdW-DF2": -3.9}}, "formation_energy_when_neutral_eV": {"caution": "Some of these results are doubtful; see the notes after them.", "from black P and solid Se (P3_121)": {"HSE06": 2.41, "r²SCAN+rVV10": 2.2, "rev-vdW-DF2": 1.76}, "on the two limits": "They are lower bounds, since a guest's own compounds with the host's elements may form first, which can raise them by several eV.", "Zr-rich, with P from black P": {"HSE06": 0.06, "r²SCAN+rVV10": -0.04, "rev-vdW-DF2": -0.18}, "Se-rich, with P from black P": {"HSE06": 2.41, "r²SCAN+rVV10": 2.2, "rev-vdW-DF2": 1.76}, "notes_on_the_results": {"caution": ["A carrier spreads over the cell, so this value depends on the cell's size. In r²SCAN+rVV10 it moves by +0.25 eV from Γ to the zone's boundary."]}}, "charge_with_the_Fermi_level_at_mid_gap": {"HSE06": "-1", "screened hybrid": "-1", "r²SCAN+rVV10": "-1", "rev-vdW-DF2": "-1"}, "charges_stable_within_the_gap": {"HSE06": [1, -1], "screened hybrid": [2, 1, 0, -1]}, "charge_transition_levels": [{"transition": "(+2/+1)", "caution": "Some of these results are doubtful; see the notes after them.", "from_the_vacuum_eV": {"HSE06": -6.41, "screened hybrid": -6.43, "r²SCAN+rVV10": -6.38, "r²SCAN+rVV10 with spin–orbit coupling": -6.35}, "above_the_valence_band_eV": {"HSE06": -0.24, "screened hybrid": 0.06, "r²SCAN+rVV10": -0.39, "r²SCAN+rVV10 with spin–orbit coupling": -0.51}, "below_the_conduction_band_eV": {"HSE06": 1.44, "screened hybrid": 1.76, "r²SCAN+rVV10": 1.23, "r²SCAN+rVV10 with spin–orbit coupling": 1.2}, "notes_on_the_results": {"caution": ["The defect overlaps its images, so this value depends on the cell's size. In r²SCAN+rVV10 it moves by -0.12 eV from Γ to the zone's boundary."]}}, {"transition": "(+1/0)", "caution": "Some of these results are doubtful; see the notes after them.", "from_the_vacuum_eV": {"HSE06": -5.81, "screened hybrid": -6.02, "r²SCAN+rVV10": -6.16, "rev-vdW-DF2": -6.22, "r²SCAN+rVV10 with spin–orbit coupling": -6.29}, "above_the_valence_band_eV": {"HSE06": 0.37, "screened hybrid": 0.47, "r²SCAN+rVV10": -0.17, "rev-vdW-DF2": -0.46, "r²SCAN+rVV10 with spin–orbit coupling": -0.46}, "below_the_conduction_band_eV": {"HSE06": 0.84, "screened hybrid": 1.35, "r²SCAN+rVV10": 1.01, "rev-vdW-DF2": 0.92, "r²SCAN+rVV10 with spin–orbit coupling": 1.15}, "notes_on_the_results": {"caution": ["A carrier spreads over the cell at one of the two charges, so this value depends on the cell's size. In r²SCAN+rVV10 it moves by +0.12 eV from Γ to the zone's boundary. In HSE06 the charge 0 is never the lowest (negative U)."]}}, {"transition": "(0/-1)", "caution": "Some of these results are doubtful; see the notes after them.", "from_the_vacuum_eV": {"HSE06": -5.98, "screened hybrid": -5.98, "r²SCAN+rVV10": -5.82, "rev-vdW-DF2": -5.6, "r²SCAN+rVV10 with spin–orbit coupling": -5.67}, "above_the_valence_band_eV": {"HSE06": 0.2, "screened hybrid": 0.51, "r²SCAN+rVV10": 0.17, "rev-vdW-DF2": 0.16, "r²SCAN+rVV10 with spin–orbit coupling": 0.16}, "below_the_conduction_band_eV": {"HSE06": 1.0, "screened hybrid": 1.31, "r²SCAN+rVV10": 0.67, "rev-vdW-DF2": 0.3, "r²SCAN+rVV10 with spin–orbit coupling": 0.53}, "notes_on_the_results": {"caution": ["A carrier spreads over the cell, so this is a shallow, band-like level whose depth is mostly set by the cell's size, above all in the screened hybrid. In r²SCAN+rVV10 it moves by -0.23 eV from Γ to the zone's boundary. In HSE06 the charge 0 is never the lowest (negative U)."]}}, {"transition": "(+1/-1)", "from_the_vacuum_eV": {"HSE06": -5.89, "screened hybrid": -6.0, "r²SCAN+rVV10": -5.99, "rev-vdW-DF2": -5.91, "r²SCAN+rVV10 with spin–orbit coupling": -5.98}, "above_the_valence_band_eV": {"HSE06": 0.29, "screened hybrid": 0.49, "r²SCAN+rVV10": 0.0, "rev-vdW-DF2": -0.15, "r²SCAN+rVV10 with spin–orbit coupling": -0.15}, "below_the_conduction_band_eV": {"HSE06": 0.92, "screened hybrid": 1.33, "r²SCAN+rVV10": 0.84, "rev-vdW-DF2": 0.61, "r²SCAN+rVV10 with spin–orbit coupling": 0.84}}], "agreement_of_the_methods": "HSE06, r²SCAN+rVV10 and rev-vdW-DF2 agree on the sign of the formation energy from the elements, and span 0.65 eV, or 27% of the largest. HSE06, screened hybrid, r²SCAN+rVV10 and rev-vdW-DF2 agree on its charge at mid-gap. From the vacuum, the 3 functionals' (+2/+1) levels span 0.05 eV, or 4% of HSE06's gap. From the vacuum, the 4 functionals' (+1/0) levels span 0.41 eV, or 34% of HSE06's gap. From the vacuum, the 4 functionals' (0/-1) levels span 0.38 eV, or 31% of HSE06's gap. From the vacuum, the 4 functionals' (+1/-1) levels span 0.11 eV, or 9% of HSE06's gap.", "states": [{"charge": 2, "method": "HSE06", "net_spin_μB": 1, "structure": "One P lies 0.89 Å inwards and 0.55 Å sideways from a site of Se, with 1 Se at 2.34 Å and 3 Zr at 2.57 (×2) and 3.01 Å. The sheet bends by 0.1 Å across the cell.", "largest_moments_μB": ["P 0.46", "Se 0.09", "Se 0.08", "Se 0.05"], "Bader_charges_e": ["P -0.53"], "one_electron_levels_in_the_gap_eV": {"HSE06": ["0.68: down, empty, 44% on Se, 35% on P, 22% on Zr"], "r²SCAN+rVV10 with spin–orbit coupling": ["0.10: empty"]}, "charge_correction_eV": 1.63, "nearest_atoms": ["P 0.00 0.00 0.60", "Se 1.18 -0.69 -1.30", "Zr -0.71 -2.35 -0.16", "Zr 1.68 1.79 -0.18", "Zr -2.48 1.43 -0.34", "Se 3.27 0.40 1.51", "Se 1.29 -3.04 1.52", "Se -2.40 -0.92 -1.69", "Se -0.42 2.54 -1.70", "Se -4.13 0.27 1.40", "Se -2.30 3.44 1.39", "Zr 3.36 -1.94 0.14", "Se 1.44 3.69 1.49", "Se -2.48 -3.09 1.51"]}, {"charge": 1, "method": "HSE06", "net_spin_μB": 0, "structure": "One P lies 0.73 Å inwards and 0.42 Å sideways from a site of Se, with 1 Se at 2.40 Å and 3 Zr at 2.55 (×2) and 2.78 Å. The sheet bends by 0.2 Å across the cell.", "Bader_charges_e": ["P -0.79"], "one_electron_levels_in_the_gap_eV": {"HSE06": [], "r²SCAN+rVV10 with spin–orbit coupling": []}, "charge_correction_eV": 0.41, "nearest_atoms": ["P 0.00 0.00 0.84", "Se 1.23 -0.71 -1.09", "Zr -0.62 -2.33 0.03", "Zr 1.71 1.71 0.04", "Zr -2.20 1.27 -0.29", "Se 1.43 -3.16 1.65", "Se 3.45 0.34 1.65", "Se -0.23 2.54 -1.67", "Se -2.31 -1.06 -1.68", "Se -2.20 3.38 1.41", "Se -4.02 0.22 1.40", "Se -2.43 -3.15 1.61", "Se 1.52 3.69 1.62", "Zr 3.44 -1.99 0.28"], "next_states_found": [{"higher_by_eV": {"HSE06": 0.24}, "net_spin_μB": 0, "structure": "One Se lies 0.25 Å outwards and 1.20 Å sideways from a site of Se, with 1 P at 2.28 Å and 2 Zr at 2.67 and 2.93 Å. From it, that site's other neighbours are 1 Zr at 4.14 Å. One P lies 0.17 Å inwards and 0.37 Å sideways from a site of Se, with 1 Se at 2.28 Å and 3 Zr at 2.66 and 2.69 (×2) Å. Those two sites are 3.79 Å apart, in one plane of atoms. The sheet bends by 0.3 Å across the cell."}]}, {"charge": 0, "method": "HSE06", "net_spin_μB": 1, "structure": "One P lies 0.11 Å inwards from a site of Se, with 3 Zr at 2.52 Å.", "Bader_charges_e": ["P -1.23"], "holes_spread_over_the_cell": 1, "one_electron_levels_in_the_gap_eV": {"HSE06": [], "r²SCAN+rVV10 with spin–orbit coupling": []}, "nearest_atoms": ["P 0.00 0.00 1.49", "Zr 0.00 -2.09 0.10", "Zr 1.82 1.05 0.09", "Zr -1.82 1.05 0.10", "Se 0.00 2.20 -1.53", "Se 1.91 -1.11 -1.53", "Se -1.91 -1.11 -1.53", "Se 1.91 -3.30 1.60", "Se -1.91 -3.30 1.61", "Se 1.90 3.31 1.60", "Se 3.82 -0.01 1.60", "Se -1.90 3.31 1.60", "Se -3.82 0.00 1.60"], "next_states_found": [{"higher_by_eV": {"HSE06": 0.63}, "net_spin_μB": 1, "structure": "One P lies 0.75 Å inwards and 0.43 Å sideways from a site of Se, with 1 Se at 2.39 Å and 3 Zr at 2.55 (×2) and 2.77 Å. The sheet bends by 0.2 Å across the cell."}]}, {"charge": -1, "method": "HSE06", "net_spin_μB": 0, "structure": "One P lies 0.10 Å inwards from a site of Se, with 3 Zr at 2.52 Å.", "Bader_charges_e": ["P -1.25"], "one_electron_levels_in_the_gap_eV": {"HSE06": [], "r²SCAN+rVV10 with spin–orbit coupling": []}, "charge_correction_eV": 0.42, "nearest_atoms": ["P 0.00 0.00 1.50", "Zr 0.00 -2.09 0.10", "Zr 1.82 1.05 0.10", "Zr -1.81 1.05 0.09", "Se 1.92 -1.11 -1.52", "Se 0.01 2.20 -1.54", "Se -1.90 -1.11 -1.54", "Se 1.91 -3.30 1.61", "Se 3.82 0.00 1.61", "Se -3.82 -0.01 1.58", "Se -1.90 3.31 1.58", "Se 1.90 3.31 1.59", "Se -1.92 -3.30 1.59"]}], "lowest_neutral_shapes_of_the_search": [{"method": "r²SCAN+rVV10, roughly, in the small cell", "above_the_lowest_eV": 0.0, "net_spin_μB": 1, "structure": "One P lies 0.23 Å inwards from a site of Se, with 3 Zr at 2.58 Å."}, {"method": "r²SCAN+rVV10, roughly, in the small cell", "above_the_lowest_eV": 0.91, "net_spin_μB": 1, "structure": "One P lies 0.74 Å inwards and 0.44 Å sideways from a site of Se, with 1 Se at 2.42 Å and 3 Zr at 2.54 (×2) and 2.77 Å."}], "run_times": ["r²SCAN+rVV10 single point in our DFT code (36 atoms): 15 s on 4 vCPUs (AMD EPYC).", "r²SCAN+rVV10 rough relaxations of the search, up to eight in turn, in our DFT code, 14 runs (36 atoms): 86 to 1,039 s each on 4 vCPUs (AMD EPYC, Intel Xeon).", "relaxations with a learned potential, and not DFT (36 atoms): 6 s on one shared H100.", "relaxations with the learned potential PET-MAD, and not DFT (36 atoms): 88 s on 16 vCPUs (AMD EPYC).", "r²SCAN+rVV10 single point in our DFT code, 6 runs (108 atoms): 42 to 163 s each on 16 vCPUs (AMD EPYC, Intel Xeon).", "r²SCAN+rVV10 relaxation in our DFT code, 8 runs (108 atoms): 86 to 455 s each on 16 vCPUs (AMD EPYC, Intel Xeon).", "HSE06 single point in our DFT code (108 atoms): 16 s on one H200.", "HSE06 relaxation in our DFT code, 7 runs (108 atoms): 212 to 939 s each on 16 vCPUs (AMD EPYC, Intel Xeon).", "HSE06 relaxation in our DFT code, 3 runs (108 atoms): 20 to 28 s each on one H200.", "HSE06 search for a lower electronic state in our DFT code (108 atoms): 871 s on 32 vCPUs (AMD EPYC).", "r²SCAN+rVV10 search for a lower electronic state in our DFT code, 4 runs (108 atoms): 185 to 427 s each on 16 vCPUs (AMD EPYC, Intel Xeon).", "screened hybrid single point in our DFT code (108 atoms): 32 s on one H200.", "screened hybrid single point with a search for a lower electronic state in our DFT code (108 atoms): 5,633 s on 32 vCPUs (Intel Xeon).", "rev-vdW-DF2 single point in our DFT code (108 atoms): 57 s on 16 vCPUs (AMD EPYC).", "rev-vdW-DF2 relaxation with a search for a lower electronic state in our DFT code, 4 runs (108 atoms): 114 to 334 s each on 16 vCPUs (AMD EPYC, Intel Xeon).", "r²SCAN+rVV10 spin–orbit single point in our DFT code (108 atoms): 15 s on one H200.", "r²SCAN+rVV10 spin–orbit single point with a search for a lower electronic state in our DFT code, 4 runs (108 atoms): 347 to 1,402 s each on 32 vCPUs (Intel Xeon).", "HSE06 search for a lower electronic state in our DFT code, 3 runs (108 atoms): 46 to 77 s each on one H200.", "screened hybrid single point with a search for a lower electronic state in our DFT code, 2 runs (108 atoms): 2,150 to 2,206 s each on 16 vCPUs (AMD EPYC).", "screened hybrid single point with a search for a lower electronic state in our DFT code, in which at least one calculation stopped for want of memory (108 atoms): 1,885 s on 16 vCPUs (AMD EPYC).", "screened hybrid single point with a search for a lower electronic state in our DFT code (108 atoms): 245 s on one H200."]}